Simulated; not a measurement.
{"formula": "BaInGa3", "space_group": "I4mm", "property": "optical response and colour of a metal", "method": {"name": "r²SCAN", "program": "dft", "known_error": "In our tests on 21 metals, its reflectance near 633 nm missed the measured one by 4 percentage points in the median, but by 19 to 28 in copper, TiN and AuAl₂, and in an earlier test by 38 in VN."}, "notes": ["The spectrum is that of independent particles, without local fields or spin–orbit coupling. The free electrons' damping isn't calculated, but taken as 0.1 eV. The transitions between bands are smeared by 0.1 eV, and their lifetimes, which would smooth peaks and dips, are left out.", "A reflectance is a flat surface's at normal incidence, and the colour is that of its mirror reflection in daylight. They and ε are means over polarisations. The film is free-standing and has that mean ε, and the sunlight is AM1.5G. The sphere is far smaller than the wavelength, and a value for a range is a mean over photon energy. The dip is the lowest clear local minimum from 390 to 750 nm, and its place is only rough.", "The lowest plasmon is taken as the first energy at which ε₁ rises through zero with an ε₂ under 2, or under 5 if that zero is sharp. The strongest peak of energy loss can lie far higher. Over 8 eV ε₁ often grazes zero, so the plasmon can be many eV wide, and another zero could have counted. Its energy hasn't been tested against measurement."], "values": {"unscreened_plasma_energy_of_free_electrons_eV": 4.94, "least_unscreened_plasma_energy_over_polarisations_eV": 3.62, "polarisation_of_plasmon_and_onset": "across c", "lowest_plasmon_eV": 11.43, "interband_onset_eV": null, "reflectance_percent": {"450 nm": 61, "550 nm": 58, "633 nm": 58, "650 nm": 59}, "permittivity_at_633_nm": {"ε1": -2.0, "ε2": 23}, "dip_in_reflectance": {"wavelength_nm": 570, "reflectance_percent": 57}, "interband_ε2": {"0.5 eV": 49, "0.75 eV": 37, "1 eV": 22, "1.25 eV": 22, "1.5 eV": 27, "2 eV": 23, "3 eV": 17, "5 eV": 4.7}, "plasmonic_quality_−ε1/ε2_at_633_nm": 0.09, "colour_CIELAB": {"L*": 81, "a*": 1, "b*": -3, "C*": 3}, "sunlight_absorbed_by_an_opaque_piece_percent": 38, "daylight_through_a_10_nm_film_percent": 19, "width_of_hyperbolic_range_eV": 0.0, "absorption_of_a_small_sphere_in_water_um2_per_um3": {"400 to 700 nm": 12, "700 to 1350 nm": 4.7}, "mean_interband_ε2_from_800_to_2500_nm": 30}, "structure": {"cell": {"a": 4.708, "c": 11.041}, "sites": [["Ba", "2a", 0, 0, 0], ["In", "2a", 0, 0, 0.3766], ["Ga", "2a", 0, 0, 0.6252], ["Ga", "4b", 0, 0.5, 0.2404]], "relaxed_in": "r²SCAN", "starting_structure": "a calculated one from the Alexandria database"}, "ground_state": {"method": "r²SCAN", "program": "dft", "energy_above_hull_meV_per_atom": 30, "magnetic_order": "none"}, "notes_on_the_results": {"notes": ["The free electrons' plasma energy is 4.94 eV (5.5 across c and 3.6 along c). The plasmon is given for light polarised across c, where the crystal conducts best. With the transitions between bands, the lowest plasmon lies at 11.43 eV, where that polarisation's ε₁ rises through zero and ε₂, with the free electrons' part, is 0.35.", "Up to 8 eV, the mean ε₂ of the transitions between bands has a local peak of 27 at 1.6 eV. For light polarised across c, the ε₂ of the transitions between bands is already over 1 at 0.3 eV, the lowest energy that is looked at, so no onset is given. A clear window, in which it stays under 1 just above the plasmon, is looked for only where the plasmon lies under 5 eV.", "At 633 nm, by axis, ε is −4.6 + 22i across c and 3.1 + 26i along c. Depending on the polarisation, it reflects 59% across c and 56% along c, a contrast of 3 points.", "The absorption of a small sphere of it in water has no strong, clear peak between 0.5 and 5 eV, but rises to 101 μm² per μm³ by 5 eV. The sphere's plasmon needs ε₁ near −3.5 and a small ε₂.", "From 0.78 eV to 2.43 eV, ε₁ is negative for one polarisation and positive for another. But to count as hyperbolic it has to be larger in size than ε₂ in both, and no such range is 0.05 eV wide. Within that stretch it comes nearest at 1.10 eV, where ε is −21 + 24i across c and 15 + 18i along c."]}, "run_times": {"this_property": ["r²SCAN single point with independent-particle optics (5 atoms, 512 k-points, 72 bands, k·p interpolation between the k-points): 55 s on 4 vCPUs (AMD EPYC)."]}}